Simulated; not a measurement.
{"formula": "MnV(PO4)2F2", "space_group": "P-1", "property": "altermagnetism and spin splitting", "method": {"name": "r²SCAN+U (U = 1.7 eV on Mn and 1 eV on V)", "program": "dft", "known_error": "Its classing of a given order agreed with a second analysis for all 137 antiferromagnets in our tests, so it is as sure as the calculated order and structure."}, "notes": ["In the calculated order, spins are parallel out to 6.97 Å, and opposed in all of the Mn–Mn pairs at 7.24 Å and in half at 7.36 Å. The real crystal's pattern can be another.", "The remaining notes are on the crystal's structure and ground state.", "In our tests on oxides, the gap in r²SCAN with a U missed measured ones by 0.5 eV on average, and was about as often too wide as too narrow.", "r²SCAN+U can choose the wrong magnetic order, or give one to a crystal that really has none."], "values": {"is_altermagnet": false, "largest_spin_moment_within_a_sphere_μB": 3.34}, "structure": {"cell": {"a": 5.041, "b": 5.091, "c": 7.235, "alpha": 109.17, "beta": 106.01, "gamma": 93.11}, "sites": [["Mn", "1a", 0, 0, 0], ["V", "1h", 0.5, 0.5, 0.5], ["P", "2i", 0.0772, 0.3747, 0.7471], ["O", "2i", 0.1463, 0.1391, 0.8281], ["O", "2i", 0.156, 0.6645, 0.9146], ["O", "2i", 0.2418, 0.3602, 0.5925], ["O", "2i", 0.2376, 0.6823, 0.3774], ["F", "2i", 0.3843, 0.1936, 0.263]], "relaxed_in": "r²SCAN+U (U = 1.7 eV on Mn and 1 eV on V)", "starting_structure": "a calculated one from the Materials Project"}, "ground_state": {"method": "r²SCAN+U", "program": "dft", "energy_above_hull_meV_per_atom": 18, "magnetic_order": "antiferromagnetic"}, "notes_on_the_results": {"notes": ["It isn't an altermagnet, since a translation takes one spin's atoms to the other's, which makes the two spins' bands the same at every k-point. None of the orders that were searched is one."]}}